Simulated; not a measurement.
{"formula": "Pd5AgAs", "space_group": "P4/mmm", "property": "relaxed structure and formation energy", "method": {"name": "r²SCAN", "program": "dft", "known_error": "On alloys and other crystals with few anions or none in our tests, it missed measured formation enthalpies by 0.05 eV per atom and volumes by 1.5% on average. Its competing phases and elements may have used any of our builds. Put on one zero, their energies agreed within 0.13 meV per atom in nine of ten, but about one magnetic run in fifty ended in another state."}, "notes": ["A learned potential took the relaxation's first steps, and DFT finished it. No distortion of lower symmetry was looked for, except any that an order of spins or orbitals brings, so the crystal may be unstable against one.", "The hull is built from a list of measured and predicted phases of these elements, in the same method. Most of those were relaxed by a learned potential and then loosely by DFT, which in a few left the potential's cell as it was.", "In our tests the cohesive energies of 22 transition metals missed by 0.4 eV per atom on average, and a compound carries its elements' errors in proportion.", "The states at the Fermi level are averaged over about 0.1 eV.", "A label such as Pd1 counts that element's sites, in the structure's order.", "The formation energy is relative to fcc Pd (ferromagnetic in r²SCAN, unlike the real metal; the moments lower that metal by about 10 meV per Pd atom), fcc Ag and black As (not its usual form).", "Our list of phases has no other structure of this formula, so none was compared."], "values": {"formation_energy_eV_per_atom": -0.247, "energy_above_hull_meV_per_atom": 0, "cohesive_energy_eV_per_atom": 4.0, "band_gap_eV": 0.0, "states_at_fermi_level_per_eV_per_atom": 0.38, "unenhanced_sommerfeld_coefficient_mJ_per_K2_per_mol_of_atoms": 0.88, "density_g_per_cm3": 10.64, "volume_Å3_per_atom": 15.93, "magnetic_order": "none", "dimensions_of_bonding": 3, "is_polar": false, "nearest_neighbours_Å": {"Pd–As": 2.48, "Pd–Ag": 2.83}, "neighbours": {"Pd1": "4 Ag at 2.83 Å and 8 Pd at 2.84 Å [cuboctahedron]", "Pd2": "2 As at 2.48 Å (107° apart), 7 Pd (4 at 2.83, 2 at 2.84 and 1 at 2.95 Å) and 2 Ag at 2.84 Å", "Ag": "12 Pd (4 at 2.83 and 8 at 2.84 Å) [cuboctahedron]", "As": "8 Pd at 2.48 Å [AsPd₈ cube]"}, "shortest_distances_of_other_pairs_Å": {"Ag–Ag": 4.0}, "lowest_mixture_of_other_formulas": [{"formula": "Pd5As", "space_group": "C2/m", "share_of_atoms": 0.714, "formation_energy_eV_per_atom": -0.273, "structure_is_from": "the Materials Project"}, {"formula": "PdAg3", "space_group": "P4/mmm", "share_of_atoms": 0.191, "formation_energy_eV_per_atom": -0.075, "structure_is_by_analogy": true}, {"formula": "Pd3As", "space_group": "I-4", "share_of_atoms": 0.095, "formation_energy_eV_per_atom": -0.368, "structure_is_from": "the Materials Project"}], "energy_above_that_mixture_meV_per_atom": -3}, "structure": {"cell": {"a": 3.998, "c": 6.977}, "sites": [["Pd", "1a", 0, 0, 0], ["Pd", "4i", 0, 0.5, 0.2888], ["Ag", "1c", 0.5, 0.5, 0], ["As", "1b", 0, 0, 0.5]], "relaxed_in": "r²SCAN", "before_relaxation": {"source": "a guess, made by putting other elements into a structure that a learned potential had relaxed, and scaling its cell", "space_group": "P4/mmm", "cell": {"a": 4.031, "c": 7.067}, "sites": [["Pd", "1a", 0, 0, 0], ["Pd", "4i", 0, 0.5, 0.2892], ["Ag", "1c", 0.5, 0.5, 0], ["As", "1b", 0, 0, 0.5]]}}, "notes_on_the_results": {"notes": ["The relaxed crystal is itself among the listed phases, one built by analogy.", "No lower state came from starting with parallel spins."]}, "run_times": {"relaxation_and_ground_state": ["The learned potential PET-MAD, first guess at the structure, which DFT may not use (7 atoms): 11 s on 4 vCPUs (AMD EPYC).", "r²SCAN single point, 5 runs (7 atoms): from 7 s (294 k-points, light settings) to 14 s (810 k-points) on 4 vCPUs, summing to 49 s.", "r²SCAN relaxation (7 atoms, 384 k-points, 4 steps): 14 s on 4 vCPUs (AMD EPYC).", "r²SCAN single point with band energies (7 atoms, 384 k-points, bands at 205 k-points): 14 s on 4 vCPUs (AMD EPYC).", "Together these used 5.9 vCPU-minutes."]}}